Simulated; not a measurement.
{"formula": "EuC6", "space_group": "P6_3/mmc", "property": "Mössbauer parameters", "of": {"nucleus": "151Eu"}, "method": {"name": "r²SCAN", "program": "dft", "known_error": "In our tests its isomer shifts missed 26 measured ones by 1.3 mm/s on average, of a range of 14."}, "notes": ["The parameters are for atoms at rest. Velocities are for the γ ray of 21.54 keV. The coupling is eQVzz, for the ground level's tabulated quadrupole moment Q of +903 mb (Stone, IAEA, INDC(NDS)-0833, 2021).", "The isomer shift is against EuF₃, from the density at the nucleus by a straight line that is fitted to the measured shifts of 26 sites. It spreads the shifts of Eu(II) about half as widely again as they are measured. For Eu(III) it has held only in oxides and a fluoride. Beside Cl and Br, r²SCAN left that ion partly divalent, and its shift 4 mm/s too low. We haven't compared this nucleus's calculated couplings with measured ones.", "Spin–orbit coupling is left out, which can move the gradients at and beside Eu. In our tests it moved some heavy elements' by next to nothing, and Bi's in Bi₂Se₃ by over half.", "The gradients are those of the magnetic state, whose order, uneven filling of the orbitals or slight distortion can give a site a gradient or an asymmetry that the structure's symmetry forbids.", "In a metal, Eu that is really trivalent or of intermediate valence can come out too nearly divalent, with a shift that is several mm/s too low.", "The remaining notes are on the crystal's structure and ground state.", "r²SCAN puts Eu's filled 4f levels too high, which narrows the gap of a compound of divalent Eu or closes it, and its volume can be 5% too small.", "r²SCAN can choose the wrong magnetic order in a metal."], "structure": {"cell": {"a": 4.316, "c": 9.551}, "sites": [["Eu", "2c", "1/3", "2/3", 0.25], ["C", "12i", 0.3335, 0, 0]], "relaxed_in": "r²SCAN", "starting_structure": "a calculated one from the Materials Project"}, "values": {"sites": {"Eu": {"isomer_shift_mm_per_s": -11.7, "quadrupole_coupling_mm_per_s": -24.18, "Vzz_1e21_V_per_m2": -19.2, "asymmetry": 0, "Vzz_axis": "along c"}}}, "ground_state": {"method": "r²SCAN", "program": "dft", "energy_above_hull_meV_per_atom": 0, "magnetic_order": "antiferromagnetic"}, "notes_on_the_results": {"notes": ["No hyperfine field is given, since in our tests at Eu and Gd its contact part was 3 to 8 times the whole measured field."]}, "run_times": {"this_property": ["r²SCAN single point with electric field gradients, 2 runs (28 atoms, spin-polarised): 14 s (225 k-points) and 26 s (441 k-points) on 16 vCPUs (AMD EPYC)."]}}